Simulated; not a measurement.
{"formula": "Y6Fe2Al", "space_group": "Immm", "property": "electric field gradients and quadrupole couplings", "method": {"name": "r²SCAN", "program": "dft", "known_error": "In our tests on 74 crystals, none a known magnet or with a U, 83 quadrupole couplings lay typically 10% from the measured ones, but small ones can be far off, and in four salts with nearly degenerate d orbitals Fe's Mössbauer splittings were mostly 1.6 to 3 times too large."}, "notes": ["The gradients are for atoms at rest. Vzz is the tensor's principal value of largest size. A coupling is the size of eQVzz/h, for the isotope's tabulated quadrupole moment Q (Stone, IAEA, INDC(NDS)-0833, 2021). A site's number counts its element's sites in the structure's order.", "The gradients are those of the magnetic state, whose order, uneven filling of the orbitals or slight distortion can give a site a gradient or an asymmetry that the structure's symmetry forbids. Where it makes a site's atoms differ, the largest is given. An NQR line leaves out the hyperfine field of that order, which would split it.", "The remaining notes are on the crystal's structure and ground state.", "r²SCAN puts the magnetic metals Cr, Fe and Co too low in energy beside many of their compounds, so one that has been made can seem unstable, most of all where that element is among its competing phases.", "r²SCAN can give a metal moments that are too large, or that the real one lacks, and can choose the wrong order."], "caution": "Some of these results are doubtful; see the notes after them.", "structure": {"cell": {"a": 9.547, "b": 9.65, "c": 10.088}, "sites": [["Y", "8l", 0, 0.2968, 0.2347], ["Y", "8m", 0.2036, 0, 0.1841], ["Y", "8n", 0.2789, 0.3155, 0], ["Fe", "4g", 0, 0.1196, 0], ["Fe", "4i", 0, 0, 0.3912], ["Al", "2b", 0, 0.5, 0.5], ["Al", "2d", 0.5, 0, 0.5]], "relaxed_in": "r²SCAN", "starting_structure": "a calculated one from the Alexandria database"}, "values": {"sites": {"Y1": {"Vzz_1e21_V_per_m2": 5.34, "asymmetry": 0.71}, "Y2": {"Vzz_1e21_V_per_m2": -2.59, "asymmetry": 0.43}, "Y3": {"Vzz_1e21_V_per_m2": -5.88, "asymmetry": 0.24}, "Fe1": {"Vzz_1e21_V_per_m2": -4.93, "asymmetry": 0.57}, "Fe2": {"Vzz_1e21_V_per_m2": -3.5, "asymmetry": 0.21}, "Al1": {"Vzz_1e21_V_per_m2": -0.78, "asymmetry": 0.42, "Vzz_axis": "along c", "isotope": "27Al", "quadrupole_coupling_size_MHz": 2.78, "highest_NQR_line_MHz": 0.808}, "Al2": {"Vzz_1e21_V_per_m2": -0.33, "asymmetry": 0.98, "isotope": "27Al", "quadrupole_coupling_size_MHz": 1.15, "highest_NQR_line_MHz": 0.306}}}, "ground_state": {"method": "r²SCAN", "program": "dft", "energy_above_hull_meV_per_atom": 43, "magnetic_order": "antiferromagnetic", "kind_of_order_is_decided_in_this_method": false}, "notes_on_the_results": {"notes": ["By Löwdin's projections, Al1's p orbital along the axis of Vzz holds 0.95 electrons, and the two across it 0.93 each on average; Al2's p orbital along the axis of Vzz holds 0.90 electrons, and the two across it 0.89 each on average. These counts move charge from anions to cations, so they compare only between sites with like neighbours, and to about 0.03 electron. In our tests an imbalance of under 0.2 electron followed the gradient poorly.", "At Y1, Y2, Y3, Fe1 and Fe2, a coarser mesh of k-points may change the gradient by up to a quarter, or by 0.04 × 10²¹ V/m² where it is small.", "Where the asymmetry is near 1, Vzz's sign and axis say little.", "The remaining notes are on the crystal's structure and ground state.", "The magnetic order is undecided, since the lowest states are too close to rank with confidence."]}, "run_times": {"this_property": ["r²SCAN single point with electric field gradients, 2 runs (36 atoms, spin-polarised): 2.9 min (54 k-points) and 4.4 min (108 k-points) on 16 vCPUs (AMD EPYC).", "r²SCAN single point (36 atoms, 96 k-points, spin-polarised): 4.8 min on 16 vCPUs (AMD EPYC).", "Together these used 3.2 vCPU-hours."]}}